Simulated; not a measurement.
{"series": "Core levels of the products of the adsorption of WF6 on bare silicides and aluminides", "what_changes": "the compound", "about": "These values are gathered from the members' own records, and the series may have further members that aren't given here. A pair of members is compared in the methods that have both. The methods disagree on it if two put it in opposite orders, each by more than any stated margin, and it's otherwise too close to tell if one is within that margin. Signs are counted likewise. A percentage is null where the mean size is within the margin. Agreement between methods doesn't show that they're right.", "quantities": [{"quantity": "W 4f7/2 binding energy from the Fermi level, in eV", "methods_and_checks": ["Plane-wave PAW DFT in VASP 6.6.1, as the difference of total energies with and without a core hole, corrected on a surface for the hole's periodic images. Each functional takes the same structure, which r²SCAN+rVV10 in our DFT code relaxed, mostly from a learned potential's proposal. Each element's binding energies are tied to one measured line, so the functionals' agreement on their size shows little, and it's their changes between members that test them. The runs have a frozen core, and on our test molecules r²SCAN's 2p shifts of Al, Si, P and S were on average 6 to 7% larger than all-electron PySCF's, by up to 0.6 eV, and some metals' were off by as large a share or more. A small shift whose initial- and final-state parts nearly cancel can be off by a larger one. A member with unlike atoms of an element gives the sort that its note names. Unless the quantity names an element, that atom can be of another element from one member to the next, as the one that binds comes first. Outside metals each face has its own zero, its vacuum level, so a change of binding energy between faces includes that of their potentials, and spectra wouldn't show it as it stands. Members can differ in their site and coverage, and their own records have the known errors."], "members": [{"member": "bare C54-TiSi₂(001)", "note": "4f7/2 of W in F4W, bonded to 4 F, and to 2 Si of the surface; its sort is unchecked against measurements", "r²SCAN": 32.87, "RPBE": 32.8, "PBEsol": 32.77}, {"member": "bare CoSi₂(111), ending in a Si–Co–Si trilayer", "note": "4f7/2 of W in F5W, bonded to 5 F, and to Co of the surface; its sort is unchecked against measurements", "r²SCAN": 33.77, "RPBE": 33.65, "PBEsol": 33.64}, {"member": "bare NiSi(010), in the setting Pnma, whose b is the shortest axis", "note": "4f7/2 of W in F5W, bonded to 5 F, and to Si of the surface; its sort is unchecked against measurements", "r²SCAN": 33.77, "RPBE": 33.67, "PBEsol": 33.64}, {"member": "bare NiAl(110)", "note": "4f7/2 of W in F5W, bonded to 5 F, and to Ni of the surface; its sort is unchecked against measurements", "r²SCAN": 33.51, "RPBE": 33.44, "PBEsol": 33.44}, {"member": "bare RuAl(110)", "note": "4f7/2 of W in F4W, bonded to 4 F, and to Ru of the surface; its sort is unchecked against measurements", "r²SCAN": 33.63, "RPBE": 33.49, "PBEsol": 33.45}], "agreement": {"margin": 0.1, "all methods": {"on_each_member's_sign": {"agree": 5, "disagree": 0}, "on_each_pair's_order": {"agree": 8, "disagree": 0, "too_close_to_tell": 2}}, "RPBE against r²SCAN": {"on_each_member's_sign": {"agree": 5, "disagree": 0}, "on_each_pair's_order": {"agree": 8, "disagree": 0, "too_close_to_tell": 2}, "mean_difference": -0.1, "mean_absolute_difference_as_percent_of_the_mean_size": 0.3, "mean_absolute_difference_in_changes_between_members_as_percent_of_their_mean_size": 9.2}, "PBEsol against r²SCAN": {"on_each_member's_sign": {"agree": 5, "disagree": 0}, "on_each_pair's_order": {"agree": 8, "disagree": 0, "too_close_to_tell": 2}, "mean_difference": -0.122, "mean_absolute_difference_as_percent_of_the_mean_size": 0.4, "mean_absolute_difference_in_changes_between_members_as_percent_of_their_mean_size": 12.1}}}, {"quantity": "shift from free WF6's W bonded to 6 F, in eV", "methods_and_checks": ["Plane-wave PAW DFT in VASP 6.6.1, as the difference of total energies with and without a core hole, corrected on a surface for the hole's periodic images. Each functional takes the same structure, which r²SCAN+rVV10 in our DFT code relaxed, mostly from a learned potential's proposal. Each element's binding energies are tied to one measured line, so the functionals' agreement on their size shows little, and it's their changes between members that test them. The runs have a frozen core, and on our test molecules r²SCAN's 2p shifts of Al, Si, P and S were on average 6 to 7% larger than all-electron PySCF's, by up to 0.6 eV, and some metals' were off by as large a share or more. A small shift whose initial- and final-state parts nearly cancel can be off by a larger one. A member with unlike atoms of an element gives the sort that its note names. Unless the quantity names an element, that atom can be of another element from one member to the next, as the one that binds comes first. Outside metals each face has its own zero, its vacuum level, so a change of binding energy between faces includes that of their potentials, and spectra wouldn't show it as it stands. Members can differ in their site and coverage, and their own records have the known errors."], "members": [{"member": "bare C54-TiSi₂(001)", "note": "4f7/2 of W in F4W, bonded to 4 F, and to 2 Si of the surface; counted from free WF6's W bonded to 6 F; its sort is unchecked against measurements", "r²SCAN": -9.24, "RPBE": -8.72, "PBEsol": -8.56}, {"member": "bare CoSi₂(111), ending in a Si–Co–Si trilayer", "note": "4f7/2 of W in F5W, bonded to 5 F, and to Co of the surface; counted from free WF6's W bonded to 6 F; its sort is unchecked against measurements", "r²SCAN": -6.81, "RPBE": -6.47, "PBEsol": -6.34}, {"member": "bare NiSi(010), in the setting Pnma, whose b is the shortest axis", "note": "4f7/2 of W in F5W, bonded to 5 F, and to Si of the surface; counted from free WF6's W bonded to 6 F; its sort is unchecked against measurements", "r²SCAN": -7.38, "RPBE": -6.97, "PBEsol": -6.81}, {"member": "bare NiAl(110)", "note": "4f7/2 of W in F5W, bonded to 5 F, and to Ni of the surface; counted from free WF6's W bonded to 6 F; its sort is unchecked against measurements", "r²SCAN": -7.53, "RPBE": -7.12, "PBEsol": -6.93}, {"member": "bare RuAl(110)", "note": "4f7/2 of W in F4W, bonded to 4 F, and to Ru of the surface; counted from free WF6's W bonded to 6 F; its sort is unchecked against measurements", "r²SCAN": -7.49, "RPBE": -7.11, "PBEsol": -6.93}], "agreement": {"margin": 0.1, "all methods": {"on_each_member's_sign": {"agree": 5, "disagree": 0}, "on_each_pair's_order": {"agree": 9, "disagree": 0, "too_close_to_tell": 1}}, "RPBE against r²SCAN": {"on_each_member's_sign": {"agree": 5, "disagree": 0}, "on_each_pair's_order": {"agree": 9, "disagree": 0, "too_close_to_tell": 1}, "mean_difference": 0.412, "mean_absolute_difference_as_percent_of_the_mean_size": 5.4, "mean_absolute_difference_in_changes_between_members_as_percent_of_their_mean_size": 7.8}, "PBEsol against r²SCAN": {"on_each_member's_sign": {"agree": 5, "disagree": 0}, "on_each_pair's_order": {"agree": 9, "disagree": 0, "too_close_to_tell": 1}, "mean_difference": 0.576, "mean_absolute_difference_as_percent_of_the_mean_size": 7.5, "mean_absolute_difference_in_changes_between_members_as_percent_of_their_mean_size": 9.2}}}, {"quantity": "F 1s binding energy from the Fermi level, in eV", "methods_and_checks": ["Plane-wave PAW DFT in VASP 6.6.1, as the difference of total energies with and without a core hole, corrected on a surface for the hole's periodic images. Each functional takes the same structure, which r²SCAN+rVV10 in our DFT code relaxed, mostly from a learned potential's proposal. Each element's binding energies are tied to one measured line, so the functionals' agreement on their size shows little, and it's their changes between members that test them. The runs have a frozen core, and on our test molecules r²SCAN's 2p shifts of Al, Si, P and S were on average 6 to 7% larger than all-electron PySCF's, by up to 0.6 eV, and some metals' were off by as large a share or more. A small shift whose initial- and final-state parts nearly cancel can be off by a larger one. A member with unlike atoms of an element gives the sort that its note names. Unless the quantity names an element, that atom can be of another element from one member to the next, as the one that binds comes first. Outside metals each face has its own zero, its vacuum level, so a change of binding energy between faces includes that of their potentials, and spectra wouldn't show it as it stands. Members can differ in their site and coverage, and their own records have the known errors."], "members": [{"member": "bare C54-TiSi₂(001)", "note": "1s of F, bonded to Si and Ti of the surface; its sort is unchecked against measurements", "r²SCAN": 685.86, "RPBE": 685.71, "PBEsol": 685.82}, {"member": "bare CoSi₂(111), ending in a Si–Co–Si trilayer", "note": "1s of F, bonded to Si of the surface; its sort is unchecked against measurements", "r²SCAN": 684.5, "RPBE": 684.47, "PBEsol": 684.56}, {"member": "bare NiSi(010), in the setting Pnma, whose b is the shortest axis", "note": "1s of F, bonded to Si of the surface; its sort is unchecked against measurements", "r²SCAN": 684.99, "RPBE": 684.95, "PBEsol": 685.01}, {"member": "bare NiAl(110)", "note": "1s of F, bonded to 2 Al of the surface; its sort is unchecked against measurements", "r²SCAN": 684.91, "RPBE": 684.85, "PBEsol": 684.95}, {"member": "bare RuAl(110)", "note": "1s of F, bonded to 2 Al and Ru of the surface; its sort is unchecked against measurements", "r²SCAN": 684.68, "RPBE": 684.61, "PBEsol": 684.72}], "agreement": {"margin": 0.1, "all methods": {"on_each_member's_sign": {"agree": 5, "disagree": 0}, "on_each_pair's_order": {"agree": 9, "disagree": 0, "too_close_to_tell": 1}}, "RPBE against r²SCAN": {"on_each_member's_sign": {"agree": 5, "disagree": 0}, "on_each_pair's_order": {"agree": 9, "disagree": 0, "too_close_to_tell": 1}, "mean_difference": -0.07, "mean_absolute_difference_as_percent_of_the_mean_size": 0.0, "mean_absolute_difference_in_changes_between_members_as_percent_of_their_mean_size": 8.9}, "PBEsol against r²SCAN": {"on_each_member's_sign": {"agree": 5, "disagree": 0}, "on_each_pair's_order": {"agree": 9, "disagree": 0, "too_close_to_tell": 1}, "mean_difference": 0.024, "mean_absolute_difference_as_percent_of_the_mean_size": 0.0, "mean_absolute_difference_in_changes_between_members_as_percent_of_their_mean_size": 7.3}}}, {"quantity": "shift from free WF6's F bonded to W, in eV", "methods_and_checks": ["Plane-wave PAW DFT in VASP 6.6.1, as the difference of total energies with and without a core hole, corrected on a surface for the hole's periodic images. Each functional takes the same structure, which r²SCAN+rVV10 in our DFT code relaxed, mostly from a learned potential's proposal. Each element's binding energies are tied to one measured line, so the functionals' agreement on their size shows little, and it's their changes between members that test them. The runs have a frozen core, and on our test molecules r²SCAN's 2p shifts of Al, Si, P and S were on average 6 to 7% larger than all-electron PySCF's, by up to 0.6 eV, and some metals' were off by as large a share or more. A small shift whose initial- and final-state parts nearly cancel can be off by a larger one. A member with unlike atoms of an element gives the sort that its note names. Unless the quantity names an element, that atom can be of another element from one member to the next, as the one that binds comes first. Outside metals each face has its own zero, its vacuum level, so a change of binding energy between faces includes that of their potentials, and spectra wouldn't show it as it stands. Members can differ in their site and coverage, and their own records have the known errors."], "members": [{"member": "bare C54-TiSi₂(001)", "note": "1s of F, bonded to Si and Ti of the surface; counted from free WF6's F bonded to W; its sort is unchecked against measurements", "r²SCAN": -3.77, "RPBE": -3.76, "PBEsol": -3.67}, {"member": "bare CoSi₂(111), ending in a Si–Co–Si trilayer", "note": "1s of F, bonded to Si of the surface; counted from free WF6's F bonded to W; its sort is unchecked against measurements", "r²SCAN": -3.6, "RPBE": -3.61, "PBEsol": -3.58}, {"member": "bare NiSi(010), in the setting Pnma, whose b is the shortest axis", "note": "1s of F, bonded to Si of the surface; counted from free WF6's F bonded to W; its sort is unchecked against measurements", "r²SCAN": -3.69, "RPBE": -3.65, "PBEsol": -3.6}, {"member": "bare NiAl(110)", "note": "1s of F, bonded to 2 Al of the surface; counted from free WF6's F bonded to W; its sort is unchecked against measurements", "r²SCAN": -3.66, "RPBE": -3.67, "PBEsol": -3.58}, {"member": "bare RuAl(110)", "note": "1s of F, bonded to 2 Al and Ru of the surface; counted from free WF6's F bonded to W; its sort is unchecked against measurements", "r²SCAN": -3.97, "RPBE": -3.94, "PBEsol": -3.82}], "agreement": {"margin": 0.1, "all methods": {"on_each_member's_sign": {"agree": 5, "disagree": 0}, "on_each_pair's_order": {"agree": 4, "disagree": 0, "too_close_to_tell": 6}}, "RPBE against r²SCAN": {"on_each_member's_sign": {"agree": 5, "disagree": 0}, "on_each_pair's_order": {"agree": 5, "disagree": 0, "too_close_to_tell": 5}, "mean_difference": 0.012, "mean_absolute_difference_as_percent_of_the_mean_size": 0.5, "mean_absolute_difference_in_changes_between_members_as_percent_of_their_mean_size": 16.5}, "PBEsol against r²SCAN": {"on_each_member's_sign": {"agree": 5, "disagree": 0}, "on_each_pair's_order": {"agree": 4, "disagree": 0, "too_close_to_tell": 6}, "mean_difference": 0.088, "mean_absolute_difference_as_percent_of_the_mean_size": 2.4, "mean_absolute_difference_in_changes_between_members_as_percent_of_their_mean_size": 32.9}}}, {"quantity": "shift from the substrate's own line, of a surface atom that the species has changed, in eV", "methods_and_checks": ["Plane-wave PAW DFT in VASP 6.6.1, as the difference of total energies with and without a core hole, corrected on a surface for the hole's periodic images. Each functional takes the same structure, which r²SCAN+rVV10 in our DFT code relaxed, mostly from a learned potential's proposal. Each element's binding energies are tied to one measured line, so the functionals' agreement on their size shows little, and it's their changes between members that test them. The runs have a frozen core, and on our test molecules r²SCAN's 2p shifts of Al, Si, P and S were on average 6 to 7% larger than all-electron PySCF's, by up to 0.6 eV, and some metals' were off by as large a share or more. A small shift whose initial- and final-state parts nearly cancel can be off by a larger one. A member with unlike atoms of an element gives the sort that its note names. Unless the quantity names an element, that atom can be of another element from one member to the next, as the one that binds comes first. Outside metals each face has its own zero, its vacuum level, so a change of binding energy between faces includes that of their potentials, and spectra wouldn't show it as it stands. Members can differ in their site and coverage, and their own records have the known errors."], "members": [{"member": "bare C54-TiSi₂(001)", "note": "2p3/2 of surface Ti bonded to 7 Si, and to F of the species; its sort is unchecked against measurements", "r²SCAN": 0.97, "RPBE": 0.92, "PBEsol": 0.92}, {"member": "bare CoSi₂(111), ending in a Si–Co–Si trilayer", "note": "2p3/2 of surface Co bonded to 7 Si, and to W of the species; its sort is unchecked against measurements", "r²SCAN": 0.76, "RPBE": 0.69, "PBEsol": 0.68}, {"member": "bare NiSi(010), in the setting Pnma, whose b is the shortest axis", "note": "2p3/2 of surface Si bonded to 4 Ni and Si, and to F of the species; its sort is unchecked against measurements", "r²SCAN": 0.46, "RPBE": 0.4, "PBEsol": 0.4}, {"member": "bare NiAl(110)", "note": "2p3/2 of surface Al bonded to 6 Ni and 4 Al, and to F of the species; its sort is unchecked against measurements", "r²SCAN": 0.42, "RPBE": 0.41, "PBEsol": 0.4}, {"member": "bare RuAl(110)", "note": "2p3/2 of surface Al bonded to 6 Ru and Al, and to 2 F of the species; its sort is unchecked against measurements", "r²SCAN": 1.37, "RPBE": 1.3, "PBEsol": 1.27}], "agreement": {"margin": 0.1, "all methods": {"on_each_member's_sign": {"agree": 5, "disagree": 0}, "on_each_pair's_order": {"agree": 9, "disagree": 0, "too_close_to_tell": 1}}, "RPBE against r²SCAN": {"on_each_member's_sign": {"agree": 5, "disagree": 0}, "on_each_pair's_order": {"agree": 9, "disagree": 0, "too_close_to_tell": 1}, "mean_difference": -0.052, "mean_absolute_difference_as_percent_of_the_mean_size": 6.5, "mean_absolute_difference_in_changes_between_members_as_percent_of_their_mean_size": 5.8}, "PBEsol against r²SCAN": {"on_each_member's_sign": {"agree": 5, "disagree": 0}, "on_each_pair's_order": {"agree": 9, "disagree": 0, "too_close_to_tell": 1}, "mean_difference": -0.062, "mean_absolute_difference_as_percent_of_the_mean_size": 7.8, "mean_absolute_difference_in_changes_between_members_as_percent_of_their_mean_size": 7.9}}}]}